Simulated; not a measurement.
{"formula": "Ti13Sn3", "space_group": "Pm", "property": "relaxed structure and formation energy", "method": {"name": "r²SCAN", "program": "dft", "known_error": "On alloys and other crystals with few anions or none in our tests, it missed measured formation enthalpies by 0.05 eV per atom and volumes by 1.5% on average. Its competing phases and elements may have used any of our builds. Put on one zero, their energies agreed within 0.13 meV per atom in nine of ten, but about one magnetic run in fifty ended in another state."}, "notes": ["A learned potential took the relaxation's first steps, and DFT finished it. No distortion of lower symmetry was looked for, except any that an order of spins or orbitals brings, so the crystal may be unstable against one.", "The values with spin–orbit coupling rest on a further run, with no atom moved and the spins started along c. All the others leave it out.", "The hull is built from a list of measured and predicted phases of these elements, in the same method. Most of those were relaxed by a learned potential and then loosely by DFT, which in a few left the potential's cell as it was.", "In our tests the cohesive energies of 22 transition metals missed by 0.4 eV per atom on average, and a compound carries its elements' errors in proportion.", "The states at the Fermi level are averaged over about 0.1 eV.", "A label such as Ti1 counts that element's sites, in the structure's order.", "The formation energy is relative to ω-Ti (lower in r²SCAN than its usual form) and grey Sn.", "r²SCAN puts grey tin, the reference for Sn, about 0.1 eV per atom too far below white tin, the metal (against the real difference in Mehl et al., arXiv:2010.07168). So a metal's formation energy can be about 0.1 eV too high for each Sn atom, as our fit to measured intermetallics also finds, with a wide scatter. That changes its energy above the hull only where elemental Sn is a competing phase.", "r²SCAN can give a metal moments that are too large, or that the real one lacks, and can choose the wrong order."], "caution": "Some of these results are doubtful; see the notes after them.", "structure": {"cell": {"a": 6.047, "b": 4.734, "c": 10.031, "beta": 93.23}, "sites": [["Ti", "1a", 0, 0, 0], ["Ti", "1a", 0.002, 0, 0.5059], ["Ti", "1a", 0.2234, 0, 0.7589], ["Ti", "1a", 0.2363, 0, 0.2414], ["Ti", "1a", 0.4867, 0, 0.5072], ["Ti", "1a", 0.4904, 0, 0.9938], ["Ti", "1a", 0.7495, 0, 0.7422], ["Ti", "1b", 0.2104, 0.5, 0.9354], ["Ti", "1b", 0.4455, 0.5, 0.6843], ["Ti", "1b", 0.4578, 0.5, 0.1754], ["Ti", "1b", 0.7124, 0.5, 0.4402], ["Ti", "1b", 0.9494, 0.5, 0.179], ["Ti", "1b", 0.9669, 0.5, 0.6763], ["Sn", "1a", 0.7267, 0, 0.2572], ["Sn", "1b", 0.2216, 0.5, 0.4224], ["Sn", "1b", 0.7207, 0.5, 0.9231]], "relaxed_in": "r²SCAN", "before_relaxation": {"source": "a guess, made by putting other elements into another crystal's structure, and relaxing or resizing it with learned potentials", "space_group": "Pmm2", "cell": {"a": 4.754, "b": 5.903, "c": 10.14}, "sites": [["Ti", "1a", 0, 0, 0], ["Ti", "1a", 0, 0, 0.4977], ["Ti", "1b", 0, 0.5, 0.5033], ["Ti", "1c", 0.5, 0, 0.3333], ["Ti", "1d", 0.5, 0.5, 0.8307], ["Ti", "2g", 0, 0.2435, 0.2517], ["Ti", "2g", 0, 0.2487, 0.7463], ["Ti", "2h", 0.5, 0.2449, 0.5809], ["Ti", "2h", 0.5, 0.2473, 0.0806], ["Sn", "1b", 0, 0.5, 0.0004], ["Sn", "1c", 0.5, 0, 0.8306], ["Sn", "1d", 0.5, 0.5, 0.3326]]}}, "values": {"formation_energy_eV_per_atom": -0.23, "energy_above_hull_meV_per_atom": 28, "cohesive_energy_eV_per_atom": 4.65, "band_gap_eV": 0.0, "states_at_fermi_level_per_eV_per_atom": 0.79, "unenhanced_sommerfeld_coefficient_mJ_per_K2_per_mol_of_atoms": 1.87, "density_g_per_cm3": 5.67, "volume_Å3_per_atom": 17.92, "magnetic_order": "antiferromagnetic", "kind_of_order_is_decided_in_this_method": true, "net_moment_μB_per_formula_unit": 0.0, "formation_energy_with_spin_orbit_eV_per_atom": -0.23, "band_gap_with_spin_orbit_eV": 0.0, "states_at_fermi_level_with_spin_orbit_per_eV_per_atom": 0.79, "dimensions_of_bonding": 3, "is_polar": true, "nearest_neighbours_Å": {"Ti–Ti": 2.74, "Ti–Sn": 2.84}, "neighbours": {"Ti1": "9 Ti at 2.74 to 3.08 Å and 3 Sn (2 at 2.98 and 1 at 3.14 Å) [anticuboctahedron]", "Ti2 and Ti5": "9 Ti at 2.77 to 3.12 Å and 3 Sn at 2.86 to 2.97 Å [anticuboctahedron]", "Ti3": "12 Ti at 2.78 to 3.20 Å [anticuboctahedron]", "Ti4, Ti10 and Ti11": "8 Ti at 2.74 to 3.08 Å and 4 Sn at 2.93 to 3.09 Å [anticuboctahedron]", "Ti6": "9 Ti at 2.78 to 3.08 Å and 3 Sn (2 at 2.86 and 1 at 2.93 Å) [anticuboctahedron]", "Ti7": "10 Ti at 2.77 to 3.20 Å and 2 Sn at 2.99 Å [anticuboctahedron]", "Ti8 and Ti13": "10 Ti at 2.75 to 3.16 Å and 2 Sn at 2.96 to 3.10 Å [anticuboctahedron]", "Ti9": "2 Sn at 2.84 and 2.89 Å and 10 Ti at 2.84 to 3.16 Å [anticuboctahedron]", "Ti12": "4 Sn (1 at 2.85, 2 at 2.86 and 1 at 2.87 Å) and 8 Ti at 2.97 to 3.08 Å [anticuboctahedron]", "Sn1, Sn2 and Sn3": "12 Ti at 2.84 to 3.14 Å [anticuboctahedron]"}, "lowest_mixture_of_other_formulas": [{"formula": "Ti3Sn", "space_group": "Pm-3n", "share_of_atoms": 0.75, "formation_energy_eV_per_atom": -0.344, "structure_is_by_analogy": true}, {"formula": "Ti", "share_of_atoms": 0.25}], "energy_above_that_mixture_meV_per_atom": 28}, "notes_on_the_results": {"notes": ["The crystal's relaxation began in space group Pmm2 with 16 atoms in the primitive cell, and didn't keep that symmetry.", "Another structure of this formula, one built by analogy with a form of Ti₁₃Pb₃, in space group Pmm2, lies 3 meV per atom above the crystal, which counts as a tie, and has nearly the same volume.", "The pattern of the opposed spins is in doubt, since the order that was lowest in rougher runs seems to lack a change of structure by which the ground state gained."]}, "run_times": {"relaxation_and_ground_state": ["The learned potential PET-MAD, first guess at the structure, which DFT may not use (16 atoms): 15 s on 4 vCPUs (AMD EPYC).", "r²SCAN single point, with its SCF unconverged (16 atoms, 36 k-points, spin-polarised): 13 min on 4 vCPUs (Intel Xeon).", "r²SCAN single point, with its SCF unconverged, 2 runs (32 atoms, 84 k-points, spin-polarised, light settings): 17 to 21 min each on 16 vCPUs (Intel Xeon).", "r²SCAN single point, 4 runs (spin-polarised): from 2.9 min (16 atoms, 36 k-points) to 13 min (32 atoms, 96 k-points, light settings) on 16 vCPUs (Intel Xeon), summing to 39 min.", "r²SCAN single point, 2 runs (32 atoms, 84 k-points, spin-polarised, light settings): 12 to 18 min each on 32 vCPUs (Intel Xeon).", "r²SCAN relaxation, 8 runs (spin-polarised): from 60 s (16 atoms, 140 k-points, 7 steps) to 19 min (32 atoms, 72 k-points, 16 steps) on 16 vCPUs, summing to 41 min.", "r²SCAN single point (16 atoms, 168 k-points, light settings): 46 s on 4 vCPUs (Intel Xeon).", "r²SCAN single point, 48 runs (spin-polarised): from 31 s (16 atoms, 168 k-points, light settings) to 4.5 min (32 atoms, 96 k-points, light settings) on 16 vCPUs, summing to 93 min.", "r²SCAN single point with band energies (32 atoms, 168 k-points, bands at 139 k-points, spin-polarised): 4.8 min on 16 vCPUs (Intel Xeon).", "r²SCAN single point with density of states (32 atoms, 48 k-points, 384-point k-mesh for the density of states, spin-polarised): 2.2 min on 16 vCPUs (Intel Xeon).", "r²SCAN+SOC single point with density of states (32 atoms, 48 k-points, 384-point k-mesh for the density of states): 3.4 min on 16 vCPUs (AMD EPYC).", "Together these used 76 vCPU-hours."]}}